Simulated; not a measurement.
{"formula": "KAuF4", "space_group": "I4/mcm", "property": "Seebeck coefficient against doping and temperature", "of": {"carriers": "electrons"}, "method": {"name": "Boltzmann equation at a constant relaxation time, on r²SCAN's bands with spin–orbit coupling", "program": "The DFT code and BoltzTraP2 26.3.1", "known_error": "In our only tests with gaps over 1 eV in r²SCAN, on three oxides and TiCoSb, whose gaps reach 2.2 eV, it fell short of all 14 measured coefficients, typically by a third."}, "notes": ["BoltzTraP2 interpolated the bands from 46 k-points that symmetry leaves distinct, and misses further points near the edges by about 1 meV.", "Each mass is that of one parabolic band with as many electrons and the same conductivity or Seebeck coefficient.", "The values without an axis are for grains of all orientations side by side.", "While one sign of carrier conducts, the coefficient depends on how the relaxation time changes with energy, and not on its length. The second set of values has scattering in proportion to the density of states, which in doped crystals missed measurements by more, nearly always falling short, and sometimes had the wrong sign.", "Doping only moves the Fermi level in the static crystal's bands, which is crude at 10²¹ per cm³. Phonon drag and polarons are left out, and whether the crystal can be so doped or so heated isn't calculated.", "The remaining notes are on the crystal's structure and ground state.", "In our tests on compounds of Rh, Ir, Pd, Pt or Au with oxygen or a halogen, the gap in r²SCAN was typically 30 to 50% narrower than HSE06's, which may itself be too wide.", "With spin–orbit coupling a gap in r²SCAN is usually too narrow, so it needn't be nearer the real one than the gap without."], "caution": "Some of these results are doubtful; see the notes after them.", "structure": {"cell": {"a": 5.983, "c": 11.408}, "sites": [["K", "4a", 0, 0, 0.25], ["Au", "4d", 0, 0.5, 0], ["F", "16l", 0.1631, 0.6631, 0.1187]], "relaxed_in": "r²SCAN", "starting_structure": "a measured one from the Crystallography Open Database"}, "values": {"net_doping_per_cm3": [1e+18, 1e+19, 1e+20, 1e+21], "seebeck_coefficient_microvolt_per_K": {"300 K": [-735, -537, -340, -154], "600 K": [-804, -606, -407, -210], "900 K": [-827, -629, -430, -230]}, "seebeck_coefficient_with_scattering_by_density_of_states_microvolt_per_K": {"300 K": [-669, -471, -275, -93], "600 K": [-757, -558, -360, -165], "900 K": [-795, -597, -398, -200]}, "seebeck_coefficient_by_axis_microvolt_per_K": {"a": {"300 K": [-731, -533, -336, -147], "600 K": [-799, -601, -402, -205], "900 K": [-824, -625, -427, -226]}, "c": {"300 K": [-738, -540, -343, -158], "600 K": [-807, -608, -410, -212], "900 K": [-829, -630, -432, -232]}}, "conductivity_over_relaxation_time_1e18_per_ohm_m_s": {"300 K": [0.0057, 0.057, 0.56, 4.9], "600 K": [0.0031, 0.031, 0.31, 2.8], "900 K": [0.0021, 0.021, 0.21, 1.9]}, "conductivity_over_relaxation_time_by_axis_1e18_per_ohm_m_s": {"a": {"300 K": [0.0032, 0.032, 0.32, 2.7], "600 K": [0.0017, 0.017, 0.17, 1.5], "900 K": [0.0011, 0.011, 0.11, 1.0]}, "c": {"300 K": [0.011, 0.11, 1.1, 9.2], "600 K": [0.006, 0.06, 0.6, 5.4], "900 K": [0.004, 0.04, 0.4, 3.7]}}, "fermi_level_above_the_conduction_band_bottom_eV": {"300 K": [-0.16, -0.1, -0.04, 0.03], "600 K": [-0.39, -0.27, -0.15, -0.03], "900 K": [-0.64, -0.46, -0.28, -0.1]}, "conductivity_mass_in_electron_masses": {"300 K": [4.9, 4.9, 5.0, 5.8], "600 K": [8.9, 9.0, 9.1, 10], "900 K": [14, 14, 14, 15]}, "seebeck_mass_in_electron_masses": {"300 K": [6.5, 6.5, 6.5, 6.3], "600 K": [5.5, 5.5, 5.5, 5.2], "900 K": [4.4, 4.4, 4.4, 4.1]}, "highest_power_factor_over_relaxation_time_1e10_W_per_m_K2_s": {"300 K": 12, "600 K": 12, "900 K": 10}, "doping_at_that_power_factor_per_cm3": {"300 K": 7e+20, "600 K": 1e+21, "900 K": 1e+21}, "seebeck_coefficient_at_that_power_factor_microvolt_per_K": {"300 K": -177, "600 K": -210, "900 K": -230}, "gap_of_these_bands_eV": 2.82}, "ground_state": {"method": "r²SCAN", "program": "dft", "energy_above_hull_meV_per_atom": 0, "magnetic_order": "none"}, "notes_on_the_results": {"notes": ["The bands have a gap of 2.82 eV, against a gap of 2.94 eV without spin–orbit coupling.", "Within 0.3 eV of their bottom, the conduction bands have minima at the zone-boundary point k = (0.5, 0.5, 0) (2 valleys) and at Γ (one valley, 0.13 eV higher). Here k is in the reciprocal axes of the conventional cell. Valleys with a barrier of under 15 meV between them count as one.", "The highest power factor is sought among the dopings of 10¹⁷ to 10²¹ per cm³ that give the coefficient the carriers' own sign, and leave the Fermi level within 0.5 eV of the gap. At 600 and 900 K it is still rising at one of those limits."]}, "run_times": {"this_property": ["r²SCAN+SOC single point with band energies, 2 runs (12 atoms, 75 k-points): 12 s (bands at 27 k-points) and 13 s (bands at 47 k-points) on 16 vCPUs (AMD EPYC).", "BoltzTraP2, band interpolation and Boltzmann transport (12 atoms, 8 bands, 46 irreducible k-points): 5 s on 4 vCPUs (Intel Xeon).", "BoltzTraP2, band interpolation and search for valleys (12 atoms, 8 bands, 46 irreducible k-points): 2 s on 4 vCPUs (Intel Xeon).", "Together these used 7.1 vCPU-minutes."]}}